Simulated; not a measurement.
{"formula": "LaIrSi", "space_group": "P2_1/c", "property": "orbital make-up of the electronic states", "method": {"name": "r²SCAN, with Löwdin's projections of the states", "program": "our DFT code", "known_error": "In our tests on 61 crystals, our DFT code and VASP agreed within 0.05 eV on a centre and 1 point on a share nine times in ten, but another choice of orbitals often changes a share by 10 to 60% of itself, and typically moves a centre by 0.1 eV, or by 0.3 for an early metal's d and 0.7 for a metal's p."}, "notes": ["Our DFT code projects the states on free atoms' orbitals, made orthogonal by Löwdin's method, and our own script averages over energy, so counts and shares are approximate.", "A shell's centre is the mean energy of the middle 80% of its filled states, over all its element's atoms, and its marks are the means around their 10% and 90% points. Its count includes its share of the bonds, so a formally empty shell has one too.", "Energies are from the Fermi level, and states are counted down to −12 eV, or −17 for La 5d and Si 3p. A shell may have gaps between its marks, so its centre is a mean and needn't be a level. Weight in a distant band can pull a mark far out, and the centre too.", "Densities of states are of both spins, and are converged to about 5%, except beside narrow peaks and in dips. Those at the Fermi level are averaged over about 0.1 eV, so beside a steep edge they take in its tail.", "The rest of the states lies in shells that aren't named, such as most elements' outer s, or in no orbital, as between the atoms. Most metals' empty p shells aren't projected on, so their neighbours' counts and shares take in part of that weight.", "The d shell of La is wide enough to take in part of the neighbours' states, so its weight in the filled states and at the Fermi level can be too high.", "The f shell of La is empty in the free atom, so its count is mixed in from other states, and its weight in the filled states and at the Fermi level depends much on the projection.", "These states are calculated without spin–orbit coupling, which would split Ir 5d."], "caution": "The crystal's structure or ground state is in some doubt; see the notes after the results.", "structure": {"cell": {"a": 6.134, "b": 6.455, "c": 7.767, "beta": 121.82}, "sites": [["La", "4e", 0.2031, 0.1285, 0.4006], ["Ir", "4e", 0.3607, 0.606, 0.3112], ["Si", "4e", 0.2854, 0.6311, 0.581]], "relaxed_in": "r²SCAN", "starting_structure": "a calculated one from the Alexandria database"}, "values": {"filled_shells": {"La 5d": {"electrons_per_atom": 2.0, "centre_eV": -2.73, "lower_mark_eV": -6.7, "upper_mark_eV": -0.5}, "La 4f": {"electrons_per_atom": 0.2, "centre_eV": -2.0, "lower_mark_eV": -4.4, "upper_mark_eV": -0.4}, "Ir 5d": {"electrons_per_atom": 8.1, "centre_eV": -3.13, "lower_mark_eV": -5.2, "upper_mark_eV": -1.5}, "Si 3p": {"electrons_per_atom": 2.8, "centre_eV": -3.22, "lower_mark_eV": -5.4, "upper_mark_eV": -0.7}}, "states_at_the_fermi_level_per_eV_per_atom": 0.35, "mean_states_per_eV_per_atom_in_ranges_from_the_fermi_level": {"−1.5 to 0 eV": 0.54, "−0.3 to 0 eV": 0.33, "0 to 0.3 eV": 0.43, "0 to 1.5 eV": 0.57}, "shares_at_the_fermi_level_percent": {"La 5d": 39, "Ir 5d": 20, "Si 3p": 20, "La 4f": 6, "the rest": 15}, "states_at_the_fermi_level_per_eV_per_atom_of_its_element": {"La 5d": 0.41, "La 4f": 0.06, "Ir 5d": 0.22, "Si 3p": 0.21}}, "ground_state": {"method": "r²SCAN", "program": "our DFT code", "energy_above_hull_meV_per_atom": 53, "magnetic_order": "none"}, "notes_on_the_results": {"notes": ["Within 1.5 eV of the Fermi level the density of states, per eV and atom and averaged over about 0.1 eV, is highest (0.94) at the upper end of that range. Within 1.5 eV of the Fermi level it is lowest (0.31) at −0.10 eV.", "The remaining notes are on the crystal's structure and ground state.", "The crystal lies 53 meV per atom above another structure of this formula, a measured one (COD 2107015) in space group P2_13."]}, "run_times": {"this_property": ["Our DFT code, r²SCAN single point with density of states (12 atoms, 6×6×6 k-mesh, 1,100-point k-mesh for the density of states): 35 s on 16 vCPUs (AMD EPYC)."]}}